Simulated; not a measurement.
{"formula": "TaB2", "space_group": "P6/mmm", "property": "pair of antisites", "of": {"defect": "B and Ta on each other's sites", "charge": 0}, "method": {"name": "r²SCAN supercell, relaxed in a fixed cell", "program": "dft", "known_error": "It wasn't checked against measurement; in seven tests a larger cell changed it by up to 0.34 eV, and may change it by more where the two atoms aren't neighbours or leave their sites."}, "notes": ["Two nearby atoms of unlike elements, from among B and Ta, were exchanged in a supercell of 81 atoms that repeats every 9.3 Å, and all atoms were relaxed in the fixed cell.", "The values leave out spin–orbit coupling."], "values": {"energy_to_exchange_two_nearby_atoms_eV": 8.44}, "structure": {"cell": {"a": 3.09, "c": 3.306}, "sites": [["Ta", "1a", 0, 0, 0], ["B", "2d", "1/3", "2/3", 0.5]], "relaxed_in": "r²SCAN", "starting_structure": "a measured one from the Crystallography Open Database"}, "ground_state": {"method": "r²SCAN", "program": "dft", "energy_above_hull_meV_per_atom": 64, "magnetic_order": "none"}, "notes_on_the_results": {"notes": ["The cheapest pair that stays exchanged is B–Ta (3.93 Å), whose exchange takes 8.44 eV.", "The mean distance to the atoms that were nearest to each site goes from 1.78 to 2.32 Å with Ta on B's site and from 2.43 to 2.40 Å with B on Ta's site. The distances that shorten by 0.4 Å or more, to under 3.6 Å, are 1 Ta–Ta from 3.93 to 3.15 Å, 4 B–Ta from 3.09 to 2.39 Å, 2 B–B from 2.43 to 1.75 Å, 1 B–B from 2.43 to 1.86 Å, 1 B–B from 3.31 to 2.10 Å, 2 B–Ta from 3.93 to 3.28 Å and 11 more, which may include new bonds. Besides, 2 B and 1 Ta move by 0.8 to 1.6 Å.", "A learned potential (PET-OMat) gave DFT its first guess, and found no other low minimum by pushing the atoms around this pair, leaving aside any in which it goes back. B–Ta (2.43 Å) doesn't count, since on relaxing one of the two atoms goes back to its own site."]}, "run_times": {"this_property": ["The learned potential PET-OMat, relaxations of a supercell with an antisite pair, 2 runs (81 atoms, 1 defect position): 30 to 60 s each on 16 vCPUs (AMD EPYC).", "r²SCAN relaxation in a fixed cell, 3 runs (81 atoms, 3×3×3 k-mesh): from 3.1 min (4 steps) to 12 min (22 steps) on 16 vCPUs (AMD EPYC), summing to 19 min.", "r²SCAN single point, 5 runs (81 atoms): from 79 s (3×3×3 k-mesh, spin-polarised) to 3.5 min (294 k-points) on 16 vCPUs (AMD EPYC), summing to 9.8 min.", "r²SCAN single point, 2 runs (3 atoms): 1 s (9×9×9 k-mesh) and 3 s (7,938 k-points) on 4 vCPUs (AMD EPYC).", "Together these used 8.2 vCPU-hours.", "Its runs, timed or not, include those on the perfect crystal."]}}